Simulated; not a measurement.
{"formula": "MgGeTeO6", "space_group": "P-31c", "property": "vacancy", "of": {"defect": "Mg vacancy", "charge": 0}, "method": {"name": "r²SCAN supercell, relaxed in a fixed cell", "program": "dft", "known_error": "In 25 pure metals the vacancy's energy was 0.3 eV from the measured one on average and up to 1.1 eV off, and five vacancies other than O's in compounds with a gap were 0.2 to 1.1 eV too low; no alloy or metallic compound was checked, and of magnetic compounds only two oxides, whose O vacancies were 0.3 and 0.9 eV too high."}, "notes": ["It is in a supercell of 126 atoms that repeats every 10.4 Å.", "In the compound the chemical potential of Mg is at most its element's, and wherever it is lower, the vacancy costs less by as much.", "Only the neutral defect was calculated, though in a crystal with a gap a charged one may cost less.", "The values leave out spin–orbit coupling.", "The remaining notes are on the crystal's structure and ground state.", "The gap in r²SCAN is typically 20 to 30% too narrow, by our tests."], "caution": "Some of these results are doubtful; see the notes after them.", "structure": {"cell": {"a": 4.969, "c": 9.096}, "sites": [["Mg", "2b", 0, 0, 0], ["Ge", "2c", "1/3", "2/3", 0.25], ["Te", "2d", "2/3", "1/3", 0.25], ["O", "12i", 0.0045, 0.359, 0.1354]], "relaxed_in": "r²SCAN", "starting_structure": "a calculated one from the Alexandria database"}, "values": {"formation_energy_with_its_atom_put_in_its_element_eV": 11.29, "the_same_with_no_atom_moved_eV": 11.56, "element_as": "hcp Mg (space group P6_3/mmc)", "change_of_net_moment_muB": 2.0}, "ground_state": {"method": "r²SCAN", "program": "dft", "energy_above_hull_meV_per_atom": 0, "magnetic_order": "none"}, "notes_on_the_results": {"notes": ["Relaxing moves the nearest atoms: 6 O by 0.06 Å outwards.", "The crystal's gap in r²SCAN is 3.54 eV, and the vacancy leaves 2.0 empty states about 0.2 eV above the valence band.", "Many real oxides, nitrides and halides trap a hole on one or two anions beside a cation's vacancy, and a functional without exact exchange tends to spread it. So such a vacancy's empty levels may lie much deeper in the gap, and nothing here shows that it is a shallow acceptor.", "A learned potential (PET-OMat) gave DFT its first guess, and found no other low minimum by pushing the atoms around this vacancy. Two further starting structures for DFT had a new bond between two of the vacancy's anions. Those gave no clearly lower form."]}, "run_times": {"this_property": ["The learned potential PET-OMat, relaxations of a supercell with a vacancy (125 atoms, 1 defect position): 1.9 min on 16 vCPUs (AMD EPYC).", "r²SCAN relaxation in a fixed cell, 7 runs (8 k-points): from 37 s (126 atoms, 5 steps) to 2.5 min (125 atoms, spin-polarised, 5 steps) on 16 vCPUs (AMD EPYC), summing to 12 min.", "r²SCAN single point, 14 runs (125 atoms, spin-polarised): from 58 s to 2.0 min (both of those: 8 k-points) on 16 vCPUs (AMD EPYC), summing to 23 min.", "r²SCAN single point, 2 runs (18 atoms): 14 s (56 k-points) and 42 s (84 k-points) on 4 vCPUs.", "Together these used 10 vCPU-hours.", "Its runs, timed or not, include those on the perfect crystal, but not any shared ones behind its element's energy."]}}